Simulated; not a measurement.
{"formula": "Cu2Ga2Se3S", "space_group": "C2", "property": "piezoelectric response", "method": {"name": "r²SCAN, from the Berry phases and stresses of strained cells, the Born charges and the vibrations at Γ, at 0 K", "program": "dft", "known_error": "In our tests of r²SCAN on three crystals like wurtzite, d₃₃ was 2 to 20% from the measured one, and a soft crystal's coefficients, or those whose electrons' and atoms' parts largely cancel, can be much further off."}, "notes": ["The coefficients are the independent ones of one domain, in Voigt's notation, with x along a and y in the plane of a and b. e is for a held strain, and d for a free crystal.", "The remaining notes are on the crystal's structure and ground state.", "r²SCAN puts Cu's and Ag's filled d levels too high, so such a compound's gap is typically 0.6 to 1.1 eV too narrow, and can close."], "caution": "Some of these results are doubtful; see the notes after them.", "structure": {"cell": {"a": 12.236, "b": 5.542, "c": 5.526, "beta": 116.52}, "sites": [["Cu", "4c", 0.1178, 0, 0.8518], ["Ga", "4c", 0.1232, 0.4804, 0.3787], ["Se", "2a", 0, 0.7396, 0], ["Se", "4c", 0.2502, 0.735, 0.7567], ["S", "2b", 0, 0.241, 0.5]], "relaxed_in": "r²SCAN", "starting_structure": "a calculated one from the Open Quantum Materials Database"}, "values": {"largest_longitudinal_e_C_per_m2": 0.07, "largest_longitudinal_d_pC_per_N": 0.6, "largest_shear_d_pC_per_N": 0.8, "size_of_hydrostatic_d_pC_per_N": 0.8, "largest_longitudinal_g_mV_m_per_N": 5.6, "largest_thickness_coupling_k2_percent": 0.0, "largest_shear_thickness_coupling_k2_percent": 0.0, "largest_clamped_film_e31f_C_per_m2": 0.05, "largest_harvesting_figure_GPa": 0.0, "e_C_per_m2": {"e14": -0.03, "e16": 0.01, "e21": 0.06, "e22": 0.05, "e23": 0.06, "e25": -0.02, "e34": 0.02, "e36": 0.0}, "d_pC_per_N": {"d14": -0.7, "d16": 0.1, "d21": 0.2, "d22": 0.1, "d23": 0.5, "d25": -0.7, "d34": 0.4, "d36": -0.1}, "elastic_constants_GPa": {"C11": 117, "C12": 59.5, "C13": 43.5, "C22": 101, "C23": 59.3, "C33": 118, "C44": 45.5, "C55": 29.9, "C66": 47.7, "C15": -11.6, "C25": 0.7, "C35": 12.3, "C46": -0.4}}, "ground_state": {"method": "r²SCAN", "program": "dft", "energy_above_hull_meV_per_atom": 4, "magnetic_order": "none"}, "notes_on_the_results": {"notes": ["The longitudinal e is largest in size along (x, y, z) = (−0.43, 0.71, 0.56), at +0.07 C/m². Of that, +0.30 comes from the electrons with the atoms held, and −0.23 from the atoms' shifts, to which the vibration at 328 cm⁻¹ (83% S and 16% Ga, by kinetic energy) gives −0.12.", "A plate's most nearly longitudinal thickness vibration has a coupling k² of under 0.1%, however the plate is cut. A shear thickness vibration's k² is under 0.1% in any cut.", "In a film that its substrate holds in the plane, the transverse coefficient e₃₁,f, which is the charge on its faces for a stretch in the plane, is up to 0.05 C/m² in size, with the film's normal along b. The harvesting figure e₃₁,f²/ε is under 0.1 GPa.", "In size, the largest longitudinal d is 0.6 pC/N, along (x, y, z) = (−0.46, 0.59, 0.66). The largest voltage coefficient g of a plate with electrodes on its faces, which is d over the free crystal's permittivity, both along its normal, is 5.6 mV m/N, along (x, y, z) = (−0.46, 0.59, 0.66). The largest shear coefficient of any cut is 0.8 pC/N in size, with the field along (x, y, z) = (−0.61, 0.77, 0.20), and the shear in a plane that contains the field. The hydrostatic coefficient, which is the polarisation that an equal pressure on all sides gives, is 0.8 pC/N in size. For a field along the polar axis, in whichever sense gives the larger result, the least of the three principal strain coefficients is 0.0 pC/N. That is no further from zero than its error of 0.8 pC/N, so its sign isn't settled.", "No total e here reaches 0.1 C/m², and two programs' values can differ by 0.02 C/m², so e and the figures that follow from it are rough."]}, "run_times": {"this_property": ["r²SCAN DFPT Γ-point phonons, permittivity and Born charges with their ground state (8 atoms, 245 k-points, 1,344-point k-mesh for the field's response in a reduced basis): 24 min on 16 vCPUs (AMD EPYC).", "r²SCAN single point with Berry-phase polarisation, 9 runs (8 atoms, 8×8×8 k-mesh): 39 to 86 s each on 16 vCPUs, summing to 9.2 min.", "Together these used 8.8 vCPU-hours."]}}